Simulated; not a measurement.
{"formula": "BaMg4In2", "space_group": "R-3m", "property": "Bader charges", "method": {"name": "r²SCAN, with Bader's analysis of the density", "program": "our DFT code", "known_error": "In our tests on over 100 crystals, our DFT code's and VASP's mean charges of an element differed by 0.01 e in the median, and by about 0.3 e at most, in perchlorates, where our DFT code's match a calculation with all the electrons."}, "notes": ["A Bader charge is not an oxidation state: in a salt it's usually smaller, and in an alloy it also counts how the atoms share the space.", "Our own script averages the atoms' charges, and gives any maximum of the density on a bond between two like atoms of a non-metal or metalloid to those atoms.", "Electrons between the atoms, as in an electride, count as an atom's unless the density has a maximum there."], "structure": {"cell": {"a": 4.95, "c": 27.879}, "sites": [["Ba", "3a", 0, 0, 0], ["Mg", "6c", 0, 0, 0.1411], ["Mg", "6c", 0, 0, 0.436], ["In", "6c", 0, 0, 0.2497]], "relaxed_in": "r²SCAN", "starting_structure": "a calculated one from the Alexandria database"}, "values": {"mean_charges_e": {"Ba": 1.22, "Mg": 1.22, "In": -3.05}, "mean_basin_volumes_Å3": {"Ba": 32.0, "Mg": 11.1, "In": 60.4}}, "ground_state": {"method": "r²SCAN", "program": "our DFT code", "energy_above_hull_meV_per_atom": 18, "magnetic_order": "none"}, "run_times": {"this_property": ["Our DFT code, r²SCAN single point with Bader charges (7 atoms, 500 k-points): 18 s on 4 vCPUs (AMD EPYC)."]}}